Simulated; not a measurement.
{"material": "amorphous Al₇₁Na₂₉ oxide", "nominal_atomic_percent": {"Al": 32.13, "Na": 13.12, "O": 54.75}, "how_its_cells_were_made": "The learned potential PET-MAD-S 1.6 cooled 6 melts of about 100 atoms (starting temperature 3100 to 3800 K) at 69 to 84 K/ps, with its pressure corrected to DFT's, to 45% of their starting temperature, and then to 300 K in a few ps. VASP, in r²SCAN+rVV10 without spin, then relaxed each glass's atoms and volume at 0 K. Springs kept the hot anions from pairing. So fast a quench leaves more disorder than a real glass has, and the composition may really crystallise or unmix.", "cell": "Number 3 of 6. One cell's values scatter about the glass's.", "atoms_in_the_cell": {"Al": 31, "Na": 13, "O": 53}, "structure": {"method": "A learned potential's quench, last relaxed in r²SCAN+rVV10 by our DFT code.", "cubic_cell_side_angstrom": 10.677, "positions_angstrom": {"Al": [[2.07, 4.02, 4.81], [2.19, 9.86, 8.97], [8.72, 4.69, 5.4], [6.25, 2.41, 9.05], [1.29, 4.44, 10.05], [0.14, 4.05, 7.03], [8.68, 8.32, 1.07], [3.27, 7.07, 0.05], [7.44, 3.14, 6.88], [5.96, 5.88, 5.86], [9.47, 2.85, 9.6], [1.35, 1.51, 0.26], [7.42, 10.54, 10.49], [1.2, 7.77, 2.18], [7.35, 6.86, 3.43], [3.76, 1.44, 3.9], [6.28, 3.62, 3.84], [9.97, 10.39, 9.64], [9.64, 8.73, 4.01], [7.24, 8.88, 5.57], [1.5, 7.05, 8.67], [10.08, 6.42, 0.04], [6.17, 0.95, 5.13], [3.13, 7.0, 6.03], [7.18, 2.74, 0.98], [3.17, 10.08, 1.31], [1.15, 0.12, 3.19], [5.67, 7.83, 0.81], [0.55, 6.03, 4.71], [7.06, 0.01, 7.82], [3.23, 10.12, 5.75]], "Na": [[4.58, 5.0, 8.68], [1.45, 3.71, 2.13], [8.9, 6.94, 7.52], [6.65, 5.33, 0.51], [4.16, 2.66, 1.18], [6.02, 10.35, 2.47], [9.34, 0.98, 1.93], [0.38, 9.09, 6.57], [4.1, 6.47, 3.27], [4.93, 8.17, 8.27], [9.22, 1.29, 5.25], [9.32, 4.51, 2.24], [3.51, 2.12, 7.14]], "O": [[7.41, 5.14, 6.65], [7.17, 1.01, 1.11], [4.48, 0.67, 5.5], [10.55, 1.39, 9.91], [6.13, 0.62, 9.23], [4.19, 8.75, 0.93], [4.97, 6.69, 10.32], [2.43, 0.15, 10.48], [2.41, 5.73, 9.55], [6.95, 10.22, 4.48], [3.86, 0.64, 2.29], [10.5, 7.78, 1.12], [1.81, 9.43, 2.25], [2.38, 5.83, 4.89], [3.48, 8.5, 5.23], [8.38, 6.71, 0.31], [0.49, 9.62, 8.72], [5.89, 3.22, 10.52], [2.15, 3.04, 10.66], [5.42, 4.97, 4.49], [6.59, 9.18, 7.16], [7.2, 1.24, 6.56], [10.24, 10.36, 3.79], [1.73, 7.3, 7.01], [9.37, 3.26, 6.48], [8.82, 3.11, 0.5], [0.93, 1.36, 1.95], [10.54, 6.75, 9.08], [6.9, 3.85, 2.26], [8.4, 8.25, 2.85], [0.37, 7.56, 3.82], [5.56, 2.0, 3.83], [1.71, 3.54, 6.46], [6.1, 6.91, 2.22], [4.58, 6.38, 6.83], [2.24, 0.4, 4.54], [2.62, 8.22, 9.48], [7.57, 3.24, 4.97], [0.08, 3.87, 8.81], [0.23, 5.0, 0.62], [0.52, 4.42, 3.96], [9.0, 8.62, 5.64], [5.66, 3.13, 7.59], [6.93, 8.97, 0.45], [8.53, 5.69, 3.96], [2.48, 6.75, 1.59], [10.25, 5.58, 6.14], [9.19, 9.95, 0.47], [2.86, 10.36, 7.46], [3.02, 3.02, 3.78], [8.42, 10.47, 8.88], [6.6, 7.35, 4.99], [7.98, 2.75, 8.64]]}}, "density": {"method": "The volume that VASP's r²SCAN+rVV10 gave after the learned potential's quench.", "known_error": "It was 4% from the measured density (root mean square) in 45 oxide glasses and dense films.", "g_per_cm3": 2.71}, "thermal_conductivity": {"method": "Calculated by the harmonic theory of Allen and Feldman, in r²SCAN+rVV10 without spin, by our plane-wave PAW DFT code. That relaxed the cell's atoms again at its volume, to 0.003 eV/Å, and found its force constants by perturbation theory, at 500 eV and Γ. They were interpolated to 4×4×4 wavevectors, with the long-ranged forces of the Born charges. A mode's diffusivity sums its couplings to the others by the heat flux, and we gave that sum's delta function a Gaussian's standard deviation of 1.3 meV, which is four spacings of the lower half of the modes. The modes have Bose–Einstein statistics, and the structure is frozen at every temperature. Anharmonicity, the long free paths of sound waves, any electrons' heat and a film's interfaces are left out.", "known_error": "It usually reads low, and it failed its check on films. For about 55 bulk oxide glasses at room temperature, it gave a median 0.8 of the measured value, and 0.65 to 1.1 for eight in ten. About a quarter of those were measured as diffusivities, which we multiplied by our own heat capacities. For 19 oxide and nitride films the median was 0.8 too, but that range was 0.5 to 1.6, and it predicted the changes between one laboratory's films no better than assuming none. In–Zn and In–Ga–Zn oxides read 0.45 to 0.75, and no oxide of Hf or Zr could be checked. Other temperatures are nearly unchecked, and the cold values can be much lower still, as Si₃N₄'s was at 100 K.", "at_300_k_w_per_m_k": 1.05, "along_x_y_and_z_at_300_k_w_per_m_k": [1.02, 1.07, 1.04], "by_temperature_w_per_m_k": {"100 K": 0.484, "150 K": 0.703, "200 K": 0.857, "250 K": 0.966, "300 K": 1.05, "400 K": 1.15, "500 K": 1.21, "600 K": 1.25}}, "dielectric_response": {"method": "Perturbation theory in r²SCAN+rVV10 by our DFT code, on a shifted 2×2×2 mesh, with the ions' part from the harmonic modes at Γ. One soft mode can dominate that part in a cell.", "known_error": "These weren't themselves checked against measurements. In 356 oxide cells both constants were a median 2% above those of a method in VASP, whose static constant erred by about 25% against measured oxides. That one was 1.6 to 1.8 times too high for five of nine films with much La or Zr, and only 0.4 to 0.6 of the four highest measured constants, those of Nb₂O₅, SrTa₂O₆, LaLuO₃ and a bismuth borate.", "electronic_dielectric_constant": 2.51, "static_dielectric_constant": 7.06, "mean_born_charges_e": {"Al": 2.51, "Na": 1.08, "O": -1.73}}, "run_times": ["r²SCAN+rVV10 relaxation, perturbation theory with a field and Allen–Feldman sums in our DFT code (97 atoms): 358 s on 16 vCPUs (AMD EPYC)."]}